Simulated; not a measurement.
{"formula": "Mg2FeAsO6", "space_group": "R3", "property": "band gap and magnetic moments under pressure", "method": {"name": "r²SCAN+U (U = 2.5 eV on Fe), from cells of slightly less and more volume with the shape and atoms relaxed, at 0 K", "program": "dft", "known_error": "In our tests of r²SCAN on nine mostly stiff crystals without moments, the gap's dE/d ln V was on average 1.0 eV from the measured one and its dE/dP 7 meV per GPa, though a soft crystal's error per GPa can be many times that, and those tests say nothing of a magnet's slopes."}, "notes": ["The remaining notes are on the crystal's structure and ground state.", "In our tests on oxides, the gap in r²SCAN with a U missed measured ones by 0.5 eV on average, and was about as often too wide as too narrow.", "r²SCAN+U can choose the wrong magnetic order, or give one to a crystal that really has none."], "structure": {"cell": {"a": 5.029, "c": 13.403}, "sites": [["Mg", "3a", 0, 0, 0], ["Mg", "3a", 0, 0, 0.493], ["Fe", "3a", 0, 0, 0.2126], ["As", "3a", 0, 0, 0.7026], ["O", "9b", 0.0042, 0.3775, 0.4366], ["O", "9b", 0.0551, 0.6867, 0.2775]], "relaxed_in": "r²SCAN+U (U = 2.5 eV on Fe)", "starting_structure": "a calculated one from the Alexandria database"}, "values": {"gap_slope_with_pressure_meV_per_GPa": 6.4, "gap_slope_with_log_volume_eV": -1.19, "least_direct_gap_slope_with_log_volume_eV": -1.55, "log_moment_slope_with_log_volume": 0.01, "hydrostatic_bulk_modulus_GPa": 186}, "ground_state": {"method": "r²SCAN+U", "program": "dft", "energy_above_hull_meV_per_atom": 80, "band_gap_eV": 2.63, "magnetic_order": "antiferromagnetic"}, "notes_on_the_results": {"notes": ["With 2% less and more volume (steps of 0.02 in ln V), and the shape and atoms relaxed, in the same magnetic order, the pressure changes by +3.90 and −3.53 GPa, which is a bulk modulus of 186 GPa. Each 1% of volume changes a by 0.30% and c by 0.40%.", "The r²SCAN+U gap changes by +23 meV when squeezed and by −25 meV when stretched, so dE/d ln V is −1.19 eV and dE/dP is 6.4 meV per GPa.", "The least direct gap changes by +30 meV when squeezed and by −31 meV when stretched, so its dE/d ln V is −1.55 eV and its dE/dP is 8.3 meV per GPa.", "The integral of the spin density's size, which is 0.49 μB per atom, changes by −0.03% when squeezed and by +0.03% when stretched, so d ln m/d ln V is 0.01."]}, "run_times": {"this_property": ["r²SCAN+U relaxation in a fixed cell, 9 runs (20 atoms, 200 k-points, spin-polarised): from 65 s (4 steps) to 1.9 min (5 steps) on 16 vCPUs (AMD EPYC), summing to 13 min.", "r²SCAN+U single point with band energies, 3 runs (20 atoms, 200 k-points, spin-polarised): from 25 s (bands at 76 k-points) to 41 s (bands at 98 k-points) on 16 vCPUs (AMD EPYC), summing to 1.7 min.", "Together these used 4.1 vCPU-hours."]}}